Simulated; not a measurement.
{"formula": "BiFeO3", "space_group": "P4mm", "property": "effective masses", "method": {"name": "r²SCAN+U without spin–orbit coupling or phonons, as the bare bands' conductivity masses, averaged over each edge's carriers at 300 K", "program": "The DFT code and BoltzTraP2 26.3.1", "known_error": "We have no test on magnets, whose masses depend strongly on the functional and the U."}, "notes": ["A carrier's mass is the harmonic mean over directions.", "The distance to the next band is the least at one k-point, among the states within 0.1 eV of the edge.", "Spin–orbit coupling on its heavy atoms can change the masses markedly.", "The moments are held in their order, which a real crystal may have lost at 300 K. Another order, even of nearly the same energy, can halve or double a heavy mass.", "These masses can depend strongly on the U, and with the same U two codes differed by a quarter in one of our tests. Real carriers in such a crystal may hop as small polarons, which are left out.", "The remaining notes are on the crystal's structure and ground state.", "In our tests on oxides, the gap in r²SCAN with a U missed measured ones by 0.5 eV on average, and was about as often too wide as too narrow.", "With spin–orbit coupling a gap in r²SCAN+U is usually too narrow, so it needn't be nearer the real one than the gap without.", "r²SCAN+U can choose the wrong magnetic order, or give one to a crystal that really has none."], "structure": {"cell": {"a": 3.721, "c": 4.788}, "sites": [["Bi", "1a", 0, 0, 0], ["Fe", "1b", 0.5, 0.5, 0.4299], ["O", "1b", 0.5, 0.5, 0.8123], ["O", "2c", 0.5, 0, 0.2826]], "relaxed_in": "r²SCAN+U (U = 2.5 eV on Fe)", "starting_structure": "a calculated one from the Open Quantum Materials Database"}, "values": {"electron_mass_mₑ": 0.38, "electron_masses_by_direction_mₑ": {"in the ab plane": 0.36, "along c": 0.44}, "electron_density_of_states_mass_mₑ": 0.38, "effective_density_of_conduction_states_at_300_K_per_cm3": 5.8e+18, "distance_to_the_next_conduction_band_of_its_spin_eV": 0.73, "hole_mass_mₑ": 0.91, "hole_masses_by_direction_mₑ": {"in the ab plane": 0.64, "along c": 7.0}, "hole_density_of_states_mass_mₑ": 2.0, "effective_density_of_valence_states_at_300_K_per_cm3": 7.3e+19, "distance_to_the_next_valence_band_of_its_spin_eV": 0.0}, "ground_state": {"method": "r²SCAN+U", "program": "dft", "energy_above_hull_meV_per_atom": 19, "magnetic_order": "antiferromagnetic"}, "notes_on_the_results": {"notes": ["Two bands of one spin meet at the valence top.", "The magnetic cell is twice as large as the crystal's primitive cell. That folds the bands, so the next band can be the same one, brought from another wavevector.", "The remaining notes are on the crystal's structure and ground state.", "Another structure of this formula, a measured one (COD 2102909) in space group R3c, lies 15 meV per atom below the crystal."]}, "run_times": {"this_property": ["r²SCAN+U single point with band energies, 5 runs (10 atoms, 288 k-points, spin-polarised): from 11 s (bands at 54 k-points) to 89 s (bands at 320 k-points) on 16 vCPUs, summing to 2.8 min.", "r²SCAN+U single point with band energies (10 atoms, 288 k-points, bands at 43 k-points, spin-polarised): 33 s on 4 vCPUs (AMD EPYC).", "BoltzTraP2, band interpolation and Boltzmann transport (10 atoms, 6 bands, 487 irreducible k-points): 17 s on 4 vCPUs (AMD EPYC).", "Together these used 47 vCPU-minutes."]}}